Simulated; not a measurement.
{"formula": "MgCoAl4", "space_group": "Pmma", "property": "relaxed structure and formation energy", "method": {"name": "r²SCAN", "program": "dft", "known_error": "On alloys and other crystals with few anions or none in our tests, it missed measured formation enthalpies by 0.05 eV per atom and volumes by 1.5% on average. Its competing phases and elements may have used one too. Put on one zero, their energies agreed within 0.13 meV per atom in nine of ten, but about one magnetic run in fifty ended in another state."}, "notes": ["A learned potential took the relaxation's first steps, and DFT finished it. No distortion of lower symmetry was looked for, except any that an order of spins or orbitals brings, so the crystal may be unstable against one.", "The hull is built from a list of measured and predicted phases of these elements, in the same method. Most of those were relaxed by a learned potential and then loosely by DFT, which in a few left the potential's cell as it was.", "In our tests the cohesive energies of 22 transition metals missed by 0.4 eV per atom on average, and a compound carries its elements' errors in proportion.", "The states at the Fermi level are averaged over about 0.1 eV.", "A label such as Al1 counts that element's sites, in the structure's order.", "The formation energy is relative to hcp Mg, ferromagnetic fcc Co (lower in r²SCAN than its usual form) and fcc Al.", "Our list of phases has no other structure of this formula, so none was compared.", "r²SCAN puts the magnetic metals Cr, Fe and Co too low in energy beside many of their compounds, so one that has been made can seem unstable, most of all where that element is among its competing phases. In our tests, the formation energies of CoSb, Co₂P, Zr₂Co, HfCo₂, FeGe, FeSi and Cr₃Si lay about 0.1 to 0.2 eV per atom above measured ones, but those of Pt's alloys with Cr or Fe (CrPt₃, FePt, FePt₃ and Fe₃Pt) lay about as far below."], "values": {"formation_energy_eV_per_atom": -0.231, "energy_above_hull_meV_per_atom": 23, "cohesive_energy_eV_per_atom": 3.7, "band_gap_eV": 0.0, "states_at_fermi_level_per_eV_per_atom": 0.24, "unenhanced_sommerfeld_coefficient_mJ_per_K2_per_mol_of_atoms": 0.57, "density_g_per_cm3": 3.3, "volume_Å3_per_atom": 16.03, "magnetic_order": "none", "dimensions_of_bonding": 3, "is_polar": false, "nearest_neighbours_Å": {"Co–Al": 2.32, "Mg–Co": 2.6}, "neighbours": {"Mg": "1 Co at 2.60 Å and 12 Al at 2.97 to 3.27 Å", "Co": "8 Al (2 at 2.32, 4 at 2.48 and 2 at 2.49 Å) and 1 Mg at 2.60 Å", "Al1": "2 Co at 2.32 Å (180° apart), 8 Al (4 at 2.75 and 4 at 2.80 Å) and 2 Mg at 3.27 Å [cuboctahedron]", "Al2": "2 Co at 2.49 Å, 8 Al (2 at 2.73, 4 at 2.75 and 2 at 2.97 Å) and 2 Mg at 2.97 Å [distorted cuboctahedron]", "Al3": "2 Co at 2.48 Å, 6 Al at 2.73 to 2.97 Å and 4 Mg (2 at 3.02 and 2 at 3.20 Å)"}, "shortest_distances_of_other_pairs_Å": {"Mg–Mg": 3.81, "Co–Co": 3.81}, "lowest_mixture_of_other_formulas": [{"formula": "Co2Al9", "space_group": "P2_1/c", "share_of_atoms": 0.611, "formation_energy_eV_per_atom": -0.283, "structure_is_from": "the Materials Project"}, {"formula": "CoAl3", "space_group": "P6_3/mmc", "share_of_atoms": 0.222, "formation_energy_eV_per_atom": -0.366, "structure_is_by_analogy": true}, {"formula": "Mg", "share_of_atoms": 0.167}], "energy_above_that_mixture_meV_per_atom": 23}, "structure": {"cell": {"a": 7.798, "b": 3.808, "c": 6.478}, "sites": [["Mg", "2e", 0.25, 0, 0.4059], ["Co", "2e", 0.25, 0, 0.807], ["Al", "2a", 0, 0, 0], ["Al", "2f", 0.25, 0.5, 0.0545], ["Al", "4j", 0.0685, 0.5, 0.6935]], "relaxed_in": "r²SCAN", "before_relaxation": {"source": "a calculated one from the Alexandria database", "space_group": "Pmma", "cell": {"a": 7.884, "b": 3.804, "c": 6.552}, "sites": [["Mg", "2e", 0.25, 0, 0.4078], ["Co", "2e", 0.25, 0, 0.8078], ["Al", "2a", 0, 0, 0], ["Al", "2f", 0.25, 0.5, 0.0566], ["Al", "4j", 0.0667, 0.5, 0.6926]]}}, "notes_on_the_results": {"notes": ["The relaxed crystal is itself among the listed phases, one from Alexandria.", "No lower state came from starting with parallel or opposed spins."]}, "run_times": {"relaxation_and_ground_state": ["The learned potential PET-OMat, first guess at the structure, which DFT may not use (12 atoms): 9 s on 4 vCPUs (AMD EPYC).", "r²SCAN single point, 9 runs: from 5 s (12 atoms, 168 k-points, light settings) to 25 s (12 atoms, 168 k-points, spin-polarised, light settings) on 4 vCPUs, summing to 2.1 min.", "r²SCAN single point, 3 runs: from 5 s (24 atoms, 84 k-points, spin-polarised, light settings) to 8 s (24 atoms, 96 k-points, spin-polarised, light settings) on 16 vCPUs (AMD EPYC), summing to 19 s.", "r²SCAN relaxation (12 atoms, 200 k-points, 6 steps): 22 s on 4 vCPUs (Intel Xeon 6975P-C).", "r²SCAN single point with band energies (12 atoms, 240 k-points, bands at 204 k-points): 18 s on 4 vCPUs (Intel Xeon 6975P-C).", "Together these used 17 vCPU-minutes."]}}